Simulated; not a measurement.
{"conductor": "Mo (bcc)", "boundary": "Σ75 (7-51)[11-2] symmetric tilt boundary", "disorientation_deg": 23.1, "series": ["The resistance of grain boundaries in Mo (bcc): symmetric tilt about [11-2]", "The resistance of the Σ75 (7-51)[11-2] symmetric tilt boundary in cubic conductors"], "method": "Landauer transmission at zero bias between two semi-infinite perfect crystals, from plane-wave PAW DFT in our DFT code, in r²SCAN, PBEsol and LAK (the meta-GGA of Lebeda, Aschebrock and Kümmel), all on one structure. The junction's potential comes from a slab of 265 atoms, with about 15 Å or more of each crystal, k-points that span 38 Å or more, a Gaussian smearing of 0.1 eV and no search for lower electronic states. Each crystal's potential comes from a bulk run of its own. The plane waves fade out smoothly around 450 eV in r²SCAN, 300 eV in PBEsol and 570 eV in LAK. The conductance per area, G, is averaged over the electrons' energies at 300 K, with the atoms at rest, and is summed over 339 inequivalent k-points in r²SCAN, which the program refined. With G₁ and G₂ the perfect crystals' ballistic conductances, the specific resistance is 1/G − (1/G₁ + 1/G₂)/2, a formula that takes the arriving electrons' directions to be randomised. 1 fΩ m² is 10⁻¹⁵ Ω m². In r²SCAN, PBEsol and LAK we left out the program's second self-consistent run, at 300 K and on refined k-points.", "structure_found_by": "The clean boundary is flat, ordered and at 0 K. 1,604 trials on interatomic potentials, ranked by the learned potential PET-MAD, proposed its forms. r²SCAN relaxed the best in a periodic bicrystal, whose boundaries are about 13 Å apart, and this is the lowest that ended soundly, or the simplest that ties with it. It was then set between two perfect crystals at r²SCAN's lattice, which were held at the offset of that bicrystal's grains, and r²SCAN relaxed the 19 Å between them again, in a slab with about 7 Å or more of each.", "tests": "On 15 ordered grain boundaries in 11 conductors, 25 Å of each crystal in the slab changed the resistance by at most 0.5%. Relaxing a region about 10 Å thicker around each of those boundaries changed its resistance by at most 2%. As a second code, SIESTA with TBtrans repeated 200 of our smaller ordered boundaries in PBEsol, on the same structures and by the same formula. Of those, 95 had a guest, and 183 were drawn at random. It gave no result on 2 more. Our DFT code's whole resistance differed from SIESTA's by a median 1.3%, and by at most 20%.", "lab_check": "This method missed its lab check. As a share of what measured polycrystals show for each boundary crossed, which is itself uncertain by up to twofold, the median resistance of clean coincidence boundaries was about 90% in Al, 20% in Cu and 20% in Ni. Against less certain measurements it was about 50% in Au and 80% in Mo. Aluminium's coherent twin resisted 9 times as much as in its one measurement, in each of two programs. Earlier studies by this method missed too, as real boundaries in bulk metals resisted more than the calculated ones.", "doubts": ["Some of these results are doubtful; see the notes after them."], "results": {"r²SCAN": {"specific_resistance_fOhm_m2": 0.681, "conductance_per_fOhm_m2": 0.6555, "perfect_crystal's_ballistic_conductance_per_fOhm_m2": 1.18, "percent_of_channels_reflected": 44.6, "program's_estimate_of_the_k_sum's_error_in_the_conductance_percent": 0.9}, "PBEsol": {"specific_resistance_fOhm_m2": 0.657, "conductance_per_fOhm_m2": 0.6783, "perfect_crystal's_ballistic_conductance_per_fOhm_m2": 1.22, "percent_of_channels_reflected": 44.6, "program's_estimate_of_the_k_sum's_error_in_the_conductance_percent": 0.9}, "LAK": {"specific_resistance_fOhm_m2": 0.713, "conductance_per_fOhm_m2": 0.6285, "perfect_crystal's_ballistic_conductance_per_fOhm_m2": 1.14, "percent_of_channels_reflected": 44.8, "program's_estimate_of_the_k_sum's_error_in_the_conductance_percent": 0.8}}, "range_across_methods_as_percent_of_their_mean": 8.2, "resistivity_that_one_such_boundary_across_a_line_every_10_nm_would_add_uOhm_cm": {"r²SCAN": 6.81, "PBEsol": 6.57, "LAK": 7.13}, "copper_calculated_likewise": {"boundary": "Σ5 (210)[001] symmetric tilt boundary", "specific_resistance_fOhm_m2": {"r²SCAN": 0.142, "PBEsol": 0.14, "LAK": 0.146}, "this_boundary's_over_that": {"r²SCAN": 4.8, "PBEsol": 4.7, "LAK": 4.9}}, "the_boundary": {"about": "In r²SCAN, for the clean boundary in the periodic bicrystal. A bond joins atoms within 3.8 Å. An atom is disturbed if its neighbours lie, as a root mean square, over a tenth of the shortest bond from their places in either grain.", "lattice_constants_A": [3.151, 3.151, 3.151], "energy_J_m2": 2.057, "excess_volume_A3_per_A2": 0.2, "repeat's_area_A2": 86.0, "the_boundary's_plane_is": "no mirror or glide plane", "disturbed_atoms_per_nm2": 32.6, "net_bonds_missing_per_nm2": 5.8, "shortest_distances_A": {"bicrystal": {"Mo–Mo": 2.38}, "bulk": {"Mo–Mo": 2.73}}}, "its_electrons": {"method": "r²SCAN", "percent_reflected_at_0.15_eV_below_the_Fermi_level_at_it_and_0.15_eV_above": [43, 45, 47], "least_and_most_Bader_charge_e": {"between_the_crystals": {"Mo": [-0.19, 0.12]}, "in_the_lower_crystal": {"Mo": 0.01}}}, "structure": {"repeat_in_the_plane_A": [[7.7178, 0.0, 0.0], [3.8589, 11.1397, 0.0]], "lower_crystal": {"fills_the_heights_below_A": 3.455, "vectors_A": [[-7.7178, 0.0, 0.0], [-3.8589, -11.1397, 0.0], [2.5726, 0.8912, 0.1819]], "atoms_A": [["Mo", 4.844, 2.037, 6.456]]}, "atoms_between_A": [["Mo", 9.985, 10.059, 3.552], ["Mo", 4.842, 10.948, 3.725], ["Mo", 3.559, 0.702, 3.909], ["Mo", 6.135, 1.589, 4.095], ["Mo", 0.99, 2.474, 4.273], ["Mo", 3.561, 3.364, 4.455], ["Mo", 6.135, 4.256, 4.642], ["Mo", 8.711, 5.149, 4.819], ["Mo", 3.567, 6.042, 4.995], ["Mo", 6.137, 6.934, 5.174], ["Mo", 8.712, 7.825, 5.359], ["Mo", 3.573, 8.719, 5.548], ["Mo", 6.151, 9.616, 5.735], ["Mo", 8.715, 10.508, 5.916], ["Mo", 7.43, 0.259, 6.101], ["Mo", 2.275, 1.142, 6.284], ["Mo", 4.84, 2.022, 6.463], ["Mo", 7.414, 2.909, 6.639], ["Mo", 2.27, 3.8, 6.818], ["Mo", 4.848, 4.697, 6.99], ["Mo", 7.414, 5.595, 7.17], ["Mo", 2.279, 6.49, 7.349], ["Mo", 4.857, 7.384, 7.542], ["Mo", 7.429, 8.282, 7.715], ["Mo", 10.006, 9.168, 7.885], ["Mo", 4.888, 10.062, 8.091], ["Mo", 7.426, 10.969, 8.335], ["Mo", 6.124, 0.723, 8.489], ["Mo", 0.984, 1.593, 8.697], ["Mo", 3.527, 2.467, 8.852], ["Mo", 6.093, 3.352, 8.984], ["Mo", 8.658, 4.235, 9.134], ["Mo", 3.546, 5.156, 9.307], ["Mo", 6.11, 6.076, 9.526], ["Mo", 8.694, 6.979, 9.669], ["Mo", 3.634, 7.798, 9.927], ["Mo", 6.198, 8.69, 10.119], ["Mo", 8.786, 9.572, 10.214], ["Mo", 3.675, 10.437, 10.316], ["Mo", 2.294, 0.315, 10.808], ["Mo", 4.795, 1.225, 10.948], ["Mo", 7.31, 2.122, 11.159], ["Mo", 2.108, 2.969, 11.273], ["Mo", 4.674, 3.886, 11.317], ["Mo", 7.242, 4.776, 11.374], ["Mo", 2.163, 5.672, 11.454], ["Mo", 5.108, 6.543, 12.283], ["Mo", 7.647, 7.307, 12.351], ["Mo", 10.261, 8.119, 12.376], ["Mo", 5.116, 9.102, 12.442], ["Mo", 10.376, 10.82, 12.464], ["Mo", 7.744, 9.935, 12.48], ["Mo", 3.203, 4.967, 13.469], ["Mo", 8.294, 4.119, 13.496], ["Mo", 5.685, 3.238, 13.58], ["Mo", 3.064, 2.303, 13.659], ["Mo", 8.198, 1.524, 13.792], ["Mo", 5.385, 0.711, 14.315], ["Mo", 6.608, 10.935, 14.439], ["Mo", 4.051, 10.023, 14.589], ["Mo", 9.188, 9.099, 14.675], ["Mo", 6.616, 8.197, 14.748], ["Mo", 4.105, 7.347, 14.919], ["Mo", 9.286, 6.47, 15.113], ["Mo", 6.762, 5.572, 15.266], ["Mo", 4.263, 4.609, 15.651], ["Mo", 1.649, 3.737, 15.787], ["Mo", 6.806, 2.869, 15.946], ["Mo", 4.176, 1.977, 16.18], ["Mo", 1.589, 1.088, 16.337], ["Mo", 6.733, 0.199, 16.536], ["Mo", 7.99, 10.409, 16.703], ["Mo", 5.424, 9.516, 16.871], ["Mo", 10.563, 8.632, 17.027], ["Mo", 8.003, 7.746, 17.174], ["Mo", 5.451, 6.871, 17.355], ["Mo", 2.875, 5.998, 17.551], ["Mo", 8.034, 5.11, 17.715], ["Mo", 5.483, 4.215, 17.941], ["Mo", 2.889, 3.317, 18.14], ["Mo", 8.035, 2.421, 18.312], ["Mo", 5.455, 1.522, 18.501], ["Mo", 2.874, 0.626, 18.687], ["Mo", 4.166, 10.871, 18.866], ["Mo", 9.308, 9.973, 19.033], ["Mo", 6.732, 9.079, 19.213], ["Mo", 4.163, 8.19, 19.393], ["Mo", 9.31, 7.305, 19.572], ["Mo", 6.747, 6.426, 19.751], ["Mo", 4.176, 5.539, 19.939], ["Mo", 9.32, 4.648, 20.116], ["Mo", 6.752, 3.757, 20.297], ["Mo", 4.175, 2.863, 20.483], ["Mo", 1.598, 1.97, 20.672], ["Mo", 6.742, 1.077, 20.854], ["Mo", 4.164, 0.183, 21.035], ["Mo", 5.446, 10.43, 21.216], ["Mo", 10.592, 9.541, 21.396], ["Mo", 8.02, 8.654, 21.58], ["Mo", 5.446, 7.761, 21.762], ["Mo", 2.868, 6.872, 21.941]], "upper_crystal": {"fills_the_heights_above_A": 22.033, "vectors_A": [[7.7178, 0.0, 0.0], [3.8589, 11.1397, 0.0], [-2.5726, -0.8912, 0.1819]], "atoms_A": [["Mo", 6.733, 9.103, 19.213]]}}, "notes_on_the_results": {"doubts": ["In the transmission's longer slab r²SCAN leaves a force of 0.11 eV/Å on a relaxed atom."]}, "run_times": ["r²SCAN relaxation between two leads, in our DFT code (177 atoms): 2,200 s on 32 vCPUs (Intel Xeon).", "r²SCAN transmission in our DFT code (265 atoms): 454 s on one H100.", "PBEsol transmission in our DFT code (265 atoms): 413 s on one H100.", "LAK transmission in our DFT code (265 atoms): 570 s on one H100."]}